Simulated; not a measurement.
{"formula": "InRhI6", "space_group": "C2", "property": "electric field gradients and quadrupole couplings", "method": {"name": "r²SCAN+rVV10", "program": "dft", "known_error": "In our tests on 74 crystals, 83 quadrupole couplings of various elements lay typically 10% from the measured ones, and within 25% four times in five, though small ones can be far off."}, "notes": ["The gradients are for atoms at rest. Vzz is the tensor's principal value of largest size. A coupling is the size of eQVzz/h, for the isotope's tabulated quadrupole moment Q (Stone, IAEA, INDC(NDS)-0833, 2021). A site's number counts its element's sites in the structure's order.", "Spin–orbit coupling is left out, which can move the gradients at and beside In and I. In our tests it moved some heavy elements' by next to nothing, and Bi's in Bi₂Se₃ by over half.", "The remaining notes are on the crystal's structure and ground state.", "In our tests on compounds of Rh, Ir, Pd, Pt or Au with oxygen or a halogen, the gap in r²SCAN+rVV10 was typically 30 to 50% narrower than HSE06's, which may itself be too wide.", "With spin–orbit coupling a gap in r²SCAN+rVV10 is usually too narrow, so it needn't be nearer the real one than the gap without."], "values": {"sites": {"In": {"Vzz_1e21_V_per_m2": 1.99, "asymmetry": 0.3, "isotope": "115In", "quadrupole_coupling_size_MHz": 37.1, "highest_NQR_line_MHz": 6.14}, "Rh": {"Vzz_1e21_V_per_m2": 1.24, "asymmetry": 0.72}, "I1": {"Vzz_1e21_V_per_m2": -53.4, "asymmetry": 0.67, "Vzz_axis": "at 90° to its shortest bond (to Rh)", "isotope": "127I", "quadrupole_coupling_size_MHz": 889, "highest_NQR_line_MHz": 248}, "I2": {"Vzz_1e21_V_per_m2": -53.8, "asymmetry": 0.71, "Vzz_axis": "at 90° to its shortest bond (to Rh)", "isotope": "127I", "quadrupole_coupling_size_MHz": 896, "highest_NQR_line_MHz": 249}, "I3": {"Vzz_1e21_V_per_m2": -55.2, "asymmetry": 0.66, "Vzz_axis": "at 90° to its shortest bond (to Rh)", "isotope": "127I", "quadrupole_coupling_size_MHz": 918, "highest_NQR_line_MHz": 257}}}, "structure": {"cell": {"a": 7.084, "b": 12.219, "c": 7.026, "beta": 108.83}, "sites": [["In", "2a", 0, 0, 0], ["Rh", "2a", 0, 0.6662, 0], ["I", "4c", 0.2258, 0.8206, 0.2411], ["I", "4c", 0.2311, 0.5132, 0.239], ["I", "4c", 0.2319, 0.6653, 0.7647]], "relaxed_in": "r²SCAN+rVV10", "starting_structure": "a guess, made by putting other elements into another crystal's structure, and relaxing or resizing it with learned potentials"}, "ground_state": {"method": "r²SCAN+rVV10", "program": "dft", "energy_above_hull_meV_per_atom": 3, "magnetic_order": "none"}, "notes_on_the_results": {"notes": ["By Löwdin's projections, I1's p orbital along the axis of Vzz holds 1.95 electrons, and the two across it 1.60 each on average; I2's p orbital along the axis of Vzz holds 1.95 electrons, and the two across it 1.59 each on average; I3's p orbital along the axis of Vzz holds 1.95 electrons, and the two across it 1.59 each on average. These counts move charge from anions to cations, so they compare only between sites with like neighbours, and to about 0.03 electron. In our tests such counts followed large changes of a gradient, but not always those of about 10%."]}, "run_times": {"this_property": ["r²SCAN+rVV10 single point with electric field gradients (8 atoms, 135 k-points): 50 s on 4 vCPUs (Intel Xeon).", "r²SCAN+rVV10 single point (8 atoms, 135 k-points): 64 s on 4 vCPUs (Intel Xeon).", "Together these used 7.6 vCPU-minutes."]}}